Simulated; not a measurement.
{"formula": "HfMoSb4", "space_group": "Cm", "property": "electric field gradients and quadrupole couplings", "method": {"name": "r²SCAN", "program": "dft", "known_error": "These runs use's own PAW data, which differ from the ground state's."}, "notes": ["The gradients are for atoms at rest. Vzz is the tensor's principal value of largest size. A coupling is the size of eQVzz/h, for the isotope's tabulated quadrupole moment Q (Stone, IAEA, INDC(NDS)-0833, 2021). A site's number counts its element's sites in the structure's order.", "Spin–orbit coupling is left out, which can move the gradients at and beside Hf and Sb. In our tests it moved some heavy elements' by next to nothing, and Bi's in Bi₂Se₃ by over half."], "caution": "Some of these results are doubtful; see the notes after them.", "values": {"sites": {"Hf": {"Vzz_1e21_V_per_m2": -9.1, "asymmetry": 0.32, "isotope": "177Hf", "quadrupole_coupling_size_MHz": 742, "highest_NQR_line_MHz": 157}, "Mo": {"Vzz_1e21_V_per_m2": -7.98, "asymmetry": 0.61, "isotope": "95Mo", "quadrupole_coupling_size_MHz": 4.24, "highest_NQR_line_MHz": 1.2}, "Sb1": {"Vzz_1e21_V_per_m2": 22.5, "asymmetry": 0.57, "Vzz_axis": "at 19° to its shortest bond (to Sb)", "isotope": "121Sb", "quadrupole_coupling_size_MHz": 295, "highest_NQR_line_MHz": 83.8}, "Sb2": {"Vzz_1e21_V_per_m2": -17.0, "asymmetry": 0.15, "Vzz_axis": "at 88° to its shortest bond (to Mo)", "isotope": "121Sb", "quadrupole_coupling_size_MHz": 223, "highest_NQR_line_MHz": 66.7}, "Sb3": {"Vzz_1e21_V_per_m2": -14.3, "asymmetry": 0.32, "Vzz_axis": "towards a neighbouring Hf", "isotope": "121Sb", "quadrupole_coupling_size_MHz": 188, "highest_NQR_line_MHz": 55.3}, "Sb4": {"Vzz_1e21_V_per_m2": -28.0, "asymmetry": 0.22, "Vzz_axis": "at 48° to its shortest bond (to Mo)", "isotope": "121Sb", "quadrupole_coupling_size_MHz": 368, "highest_NQR_line_MHz": 109}}}, "structure": {"cell": {"a": 10.316, "b": 3.664, "c": 8.443, "beta": 119.63}, "sites": [["Hf", "2a", 0, 0, 0], ["Mo", "2a", 0.3042, 0, 0.3831], ["Sb", "2a", 0.2925, 0, 0.7136], ["Sb", "2a", 0.5609, 0, 0.3074], ["Sb", "2a", 0.7565, 0, 0.0976], ["Sb", "2a", 0.9952, 0, 0.6449]], "relaxed_in": "r²SCAN", "starting_structure": "a calculated one from the Materials Project"}, "ground_state": {"method": "r²SCAN", "program": "dft", "energy_above_hull_meV_per_atom": 0, "magnetic_order": "none"}, "notes_on_the_results": {"notes": ["By Löwdin's projections in the DFT code, Sb1's p orbital along the axis of Vzz holds 0.96 electrons, and the two across it 1.20 each on average; Sb2's p orbital along the axis of Vzz holds 1.22 electrons, and the two across it 1.07 each on average; Sb4's p orbital along the axis of Vzz holds 1.27 electrons, and the two across it 1.00 each on average. These counts move charge from anions to cations, so they compare only between sites with like neighbours, and to about 0.03 electron. In our tests such counts followed large changes of a gradient, but not always those of about 10%.", "At Hf and Mo, a coarser mesh of k-points may change the gradient by up to a quarter, or by 0.04 × 10²¹ V/m² where it is small.", "The remaining notes are on the crystal's structure and ground state.", "The ground state's bands, in r²SCAN, touch or overlap only slightly, and that functional can close a real gap."]}, "run_times": {"this_property": ["r²SCAN single point with electric field gradients (6 atoms, 2,916 k-points): 34 s on 16 vCPUs (Intel Xeon).", "r²SCAN single point with electric field gradients on a coarser k-mesh as a check (6 atoms, 1,470 k-points): 2.9 min on 4 vCPUs (Intel Xeon).", "r²SCAN single point (6 atoms, 756 k-points): 22 s on 16 vCPUs (AMD EPYC).", "Together these used 26 vCPU-minutes."]}}